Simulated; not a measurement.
{"material": "C2/c Ta₂O₅(100) on Fm-3m Pd(111)", "what": "A dielectric film's permittivity, and the inverse capacitance of its ideal interface, calculated in r²SCAN+rVV10", "check_against_measurements": "The interface capacitance from this method failed its check against measurements, so it is only an ideal, abrupt interface's and shouldn't be taken for a real device's. On six measured capacitors it did worse than guessing, being about 60 m²/F too low for two of amorphous Al₂O₃, for which sapphire stood in, and from 7 too low to 9 too high for the others. The permittivities were far better than guessing, but also missed the bars that were set beforehand: the static one through a few crystals with soft modes, and the electronic one narrowly.", "cell": {"method": "Both lattices are from r²SCAN+rVV10 in VASP, and the electrode is strained to fit the film. This is the pair's smallest fit, whose faces needn't be those that would grow. The learned potential PET-MAD, with D3's dispersion, relaxed 32 placings and chose the endings and how the two lie. r²SCAN+rVV10 in our DFT code then relaxed the stack to 0.01 eV/Å, within any symmetry that it nearly had, and with the electrode's last 3 Å held where that potential left it. The DFT runs have no spin. It wasn't searched for unstable modes, and nothing tests whether the two would react.", "film": {"bulk_lattice_lengths_A": [12.798, 4.838, 5.511], "atoms": 56, "thickness_between_outer_atoms_A": 23.7, "plane_at_the_interface_before_relaxing": "2 O"}, "electrode": {"bulk_lattice_lengths_A": [3.897, 3.897, 3.897], "atoms": 20, "thickness_between_outer_atoms_A": 9.0, "plane_at_the_interface_before_relaxing": "4 Pd", "strain_in_the_plane": "+1.4% and −0.0%"}, "shortest_distance_across": "2.12 Å, from the electrode's Pd to the film's O"}, "warnings": ["This is the B form of Ta₂O₅, which is made under pressure, and not the form of usual films."], "definitions": "The permittivity is along the film's normal. For a film of thickness t, 1/C per area is t/(ε ε₀) plus this one interface's inverse capacitance, and a capacitor's other interface adds its own. t counts from where the film would begin if all its atoms had the density of its middle, and each Å by which that plane is moved into the film adds 11.29/ε m²/F. A negative value only means that the film acts thinner than t. The added oxide thickness is the same quantity in Å of SiO₂. The electrode's imperfect screening is included. A small part of that, the Fermi level's rise within its bands, was worked out from its levels outside the program. Here t counts from 1.43 Å above the electrode's highest atom. Our DFT code's own output counts t from the input's dielectric_boundary, midway between the two sides, and lacks that small part, so it prints another value.", "with_relaxed_ions": {"method": "r²SCAN+rVV10, on 6×5 k-points with 0.15 eV of Gaussian smearing. A charged sheet over the film draws in 3×10¹² electrons per cm², and the values come from a straight line through the potential's change in the film. The ions relax in its field, at 0 K, with the film free along its normal and in shear but clamped in its plane. Constant forces cancel those that the first relaxation left.", "program": "Our DFT code (PAW, 500 eV)", "known_error": "The permittivity was a median of 4% from measurements at room temperature, on 39 crystals, but four of the five measured above 30 came out 18 to 110% too high. The inverse capacitance failed its check, and in trials on about 40 stacks a thicker film, a tighter relaxation or an electrode's finer k-mesh moved it by up to 0.8 m²/F, but for one that then fell into another structure.", "warnings": ["Some of these results are doubtful; see the notes after them."], "errors_from_the_lines_bend_and_any_leak_alone": {"permittivity": 3.0, "inverse_capacitance_m2_per_F": 0.6}, "static_permittivity": 28.1, "inverse_interface_capacitance_m2_per_F": -0.7, "added_oxide_thickness_A": -0.2, "notes_on_the_results": {"warnings": ["The gate stack's results may be inaccurate because the permittivity varies by 11.5% near the middle of the film. Use a thicker film of one material."]}}, "with_frozen_ions": {"method": "r²SCAN+rVV10, on 6×5 k-points with 0.15 eV of Gaussian smearing. A charged sheet over the film draws in 3×10¹² electrons per cm², and the values come from a straight line through the potential's change in the film. The ions are frozen.", "program": "Our DFT code (PAW, 500 eV)", "known_error": "The permittivity was 5% too high on average, against 36 measured crystals. This inverse capacitance wasn't compared with measurements. A k-mesh twice as fine moved it by up to 0.3 m²/F on ten electrodes. VASP repeated it within 0.5 on five of the six stacks that had a value in both codes.", "errors_from_the_lines_bend_and_any_leak_alone": {"permittivity": 0.03, "inverse_capacitance_m2_per_F": 0.2}, "electronic_permittivity": 5.13, "inverse_interface_capacitance_m2_per_F": -1.4, "added_oxide_thickness_A": -0.5}, "bulk_crystal": {"method": "The dielectric response of the film's bulk crystal in r²SCAN+rVV10, along the film's normal, at 0 K and in a fixed cell", "program": "our DFT code", "known_error": "Against measurements, the electronic value was 5% too high on average (41 crystals). The static one was a median of 5% off (43), but up to 60% too high where a mode is soft, and over three times too high in rutile.", "pressure_at_this_lattice_GPa": 0.1, "static_permittivity": 28.0, "electronic_permittivity": 5.12}, "structure": {"about": "As relaxed above. The first 56 atoms are the film's.", "cell_in_the_plane_A": [[4.838, 0.0], [0.0, 5.511]], "symbols": "O O Ta Ta O O O O O O Ta Ta O O O O Ta Ta O O O O O O Ta Ta O O O O Ta Ta O O O O O O Ta Ta O O O O Ta Ta O O O O O O Ta Ta O O Pd Pd Pd Pd Pd Pd Pd Pd Pd Pd Pd Pd Pd Pd Pd Pd Pd Pd Pd Pd", "positions_A": "2.56 3.56 40.71; 2.27 0.80 40.71; 3.49 2.04 39.90; 1.34 4.80 39.90; 4.70 0.53 39.86; 0.13 3.29 39.86; 1.93 4.89 38.11; 2.90 2.14 38.11; 0.27 1.25 36.77; 4.55 4.01 36.77; 1.22 5.23 36.38; 3.61 2.48 36.38; 2.06 3.44 35.57; 2.76 0.69 35.57; 0.34 5.13 34.46; 4.48 2.38 34.46; 1.18 3.33 33.64; 3.64 0.58 33.64; 2.13 1.81 33.26; 2.69 4.56 33.26; 4.36 0.94 31.91; 0.46 3.70 31.91; 2.69 2.84 30.56; 2.13 0.08 30.56; 3.64 1.31 30.18; 1.18 4.07 30.18; 4.48 5.02 29.37; 0.34 2.27 29.37; 2.76 1.20 28.26; 2.06 3.96 28.26; 3.60 4.91 27.45; 1.22 2.16 27.44; 4.55 3.39 27.06; 0.27 0.63 27.06; 1.94 2.52 25.71; 2.88 5.28 25.71; 0.27 4.42 24.37; 4.55 1.66 24.36; 1.22 2.89 23.98; 3.60 0.13 23.98; 2.06 1.09 23.17; 2.75 3.84 23.17; 0.34 2.78 22.06; 4.47 0.02 22.06; 1.18 0.98 21.26; 3.64 3.74 21.24; 2.12 4.96 20.86; 2.68 2.21 20.86; 4.32 4.08 19.50; 0.46 1.33 19.53; 2.66 0.37 17.92; 2.14 3.12 17.94; 3.66 4.27 17.72; 1.12 1.51 17.76; 4.56 2.65 17.01; 0.25 5.40 17.02; 3.99 1.23 6.00; 4.80 5.36 8.24; 3.21 2.61 10.47; 4.05 1.24 12.67; 2.45 1.27 14.97; 3.99 3.99 6.00; 4.80 2.61 8.24; 3.21 5.37 10.45; 4.05 4.01 12.68; 2.51 4.03 14.99; 1.57 2.61 6.00; 2.38 1.23 8.24; 0.79 3.99 10.47; 1.62 2.62 12.71; 4.88 2.64 14.91; 1.57 5.36 6.00; 2.38 3.98 8.24; 0.79 1.23 10.46; 1.64 5.38 12.68; 0.07 5.40 14.90"}, "run_times": ["structure search with the learned potential PET-MAD and D3 (76 atoms): 111 s on 16 vCPUs (AMD EPYC).", "r²SCAN+rVV10 relaxation of the stack in our DFT code (76 atoms): 782 s on 16 vCPUs (AMD EPYC).", "r²SCAN+rVV10 gating of the stack with frozen ions in our DFT code (76 atoms): 607 s on 16 vCPUs (AMD EPYC).", "r²SCAN+rVV10 gating of the stack with relaxed ions in our DFT code (76 atoms): 3,002 s on 32 vCPUs (AMD EPYC).", "r²SCAN+rVV10 dielectric response of the bulk crystal in our DFT code (14 atoms): 169 s on 16 vCPUs (AMD EPYC)."]}